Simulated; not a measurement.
{"formula": "Ga2AlAsSe3", "space_group": "Cm", "property": "effective masses", "method": {"name": "r²SCAN+rVV10 without spin–orbit coupling or phonons, as the bare bands' conductivity masses, averaged over each edge's carriers at 300 K", "program": "The DFT code and BoltzTraP2 26.3.1", "known_error": "In our tests against HSE06 with spin–orbit coupling, r²SCAN's mean masses were 8% off for the electrons of 12 semiconductors and 13% off for the holes of nine, which were mostly too light."}, "notes": ["A carrier's mass is the harmonic mean over directions.", "The distance to the next band is the least at one k-point, among the states within 0.1 eV of the edge.", "Coordinates of k are in the reciprocal axes of the conventional cell."], "caution": "The crystal's structure or ground state is in some doubt; see the notes after the results.", "values": {"electron_mass_mₑ": 0.15, "electron_masses_by_direction_mₑ": {"along b": 0.12, "along c": 0.12, "normal to the bc plane": 0.27}, "electron_density_of_states_mass_mₑ": 0.15, "effective_density_of_conduction_states_at_300_K_per_cm3": 1.5e+18, "conduction_bottom_at": "Γ", "distance_to_the_next_conduction_band_eV": 1.07, "hole_mass_mₑ": 0.79, "hole_masses_by_direction_mₑ": {"along b": 0.31, "at 2° from a": 2.4, "at 2° from the normal to the ab plane": 10}, "hole_density_of_states_mass_mₑ": 2.4, "effective_density_of_valence_states_at_300_K_per_cm3": 9.4e+19, "valence_top_at": "near k = (0.88, 0, −0.17)", "distance_to_the_next_valence_band_eV": 0.86}, "structure": {"cell": {"a": 13.002, "b": 3.873, "c": 6.789, "beta": 99.18}, "sites": [["Ga", "2a", 0, 0, 0], ["Ga", "2a", 0.4921, 0, 0.5077], ["Al", "2a", 0.2289, 0, 0.7672], ["As", "2a", 0.4212, 0, 0.8173], ["Se", "2a", 0.1817, 0, 0.0811], ["Se", "2a", 0.681, 0, 0.548], ["Se", "2a", 0.9214, 0, 0.3102]], "relaxed_in": "r²SCAN+rVV10", "starting_structure": "a calculated one, made by putting other elements into a structure from the Materials Project or the Crystallography Open Database and relaxing it with the learned potential PET-OMat"}, "ground_state": {"method": "r²SCAN+rVV10", "program": "dft", "energy_above_hull_meV_per_atom": 28, "magnetic_order": "none"}, "notes_on_the_results": {"notes": ["The remaining notes are on the crystal's structure and ground state.", "At its size, the gap in r²SCAN+rVV10 is typically 20 to 40% too narrow, by our tests, and can be under half the real one."]}, "run_times": {"this_property": ["r²SCAN+rVV10 single point with band energies, 5 runs (7 atoms, 128 k-points): from 10 s (bands at 91 k-points) to 15 s (bands at 276 k-points) on 16 vCPUs (AMD EPYC), summing to 66 s.", "r²SCAN+rVV10 single point with band energies (7 atoms, 128 k-points, bands at 1 k-point): 15 s on 4 vCPUs (AMD EPYC).", "BoltzTraP2, band interpolation and Boltzmann transport (7 atoms, 2 bands, 594 irreducible k-points): 9 s on 4 vCPUs (Intel Xeon).", "Together these used 19 vCPU-minutes."]}}